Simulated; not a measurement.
{"formula": "CsHgBr3", "space_group": "P3_121", "property": "electric field gradients and quadrupole couplings", "method": {"name": "r²SCAN+rVV10", "program": "dft", "known_error": "These runs use's own PAW data, which differ from the ground state's."}, "notes": ["The gradients are for atoms at rest. Vzz is the tensor's principal value of largest size. A coupling is the size of eQVzz/h, for the isotope's tabulated quadrupole moment Q (Stone, IAEA, INDC(NDS)-0833, 2021). A site's number counts its element's sites in the structure's order.", "Spin–orbit coupling is left out, which can move the gradients at and beside Hg. In our tests it moved some heavy elements' by next to nothing, and Bi's in Bi₂Se₃ by over half.", "We haven't compared a gradient at Hg with measurement, so the known error doesn't cover it.", "The remaining notes are on the crystal's structure and ground state.", "The gap of a halide in r²SCAN+rVV10 is typically 25 to 35% too narrow, by our tests."], "values": {"sites": {"Cs": {"Vzz_1e21_V_per_m2": -2.33, "asymmetry": 0.69, "isotope": "133Cs", "quadrupole_coupling_size_MHz": 0.193, "highest_NQR_line_MHz": 0.039}, "Hg": {"Vzz_1e21_V_per_m2": -32.2, "asymmetry": 0.17, "Vzz_axis": "towards a neighbouring Br", "isotope": "201Hg", "quadrupole_coupling_size_MHz": 302, "highest_NQR_line_MHz": 152}, "Br1": {"Vzz_1e21_V_per_m2": 25.4, "asymmetry": 0.07, "isotope": "79Br", "quadrupole_coupling_size_MHz": 190, "highest_NQR_line_MHz": 95.0}, "Br2": {"Vzz_1e21_V_per_m2": 41.5, "asymmetry": 0.06, "isotope": "79Br", "quadrupole_coupling_size_MHz": 310, "highest_NQR_line_MHz": 155}}}, "structure": {"cell": {"a": 8, "c": 9.722}, "sites": [["Cs", "3a", 0.3018, 0, "1/3"], ["Hg", "3b", 0.3299, 0, "5/6"], ["Br", "3a", 0.7902, 0, "1/3"], ["Br", "6c", 0.2429, 0.7341, 0.0092]], "relaxed_in": "r²SCAN+rVV10", "starting_structure": "a calculated one from the Materials Cloud three-dimensional crystals database, as copied in the data set Massive Atomic Diversity"}, "ground_state": {"method": "r²SCAN+rVV10", "program": "dft", "energy_above_hull_meV_per_atom": 0, "magnetic_order": "none"}, "run_times": {"this_property": ["r²SCAN+rVV10 single point with electric field gradients (15 atoms, 100 k-points): 30 s on 4 vCPUs (Intel Xeon)."]}}